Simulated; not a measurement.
{"defect": "interstitial H", "place": "1.4 Å into the amorphous HfO₂ from interface 2, the lower (001) face of Ge under HfO₂", "stack": "HfO₂ on Ge(001)", "series": ["interstitial H in a stack of HfO₂ on Ge(001), by its depth at interface 2, the lower (001) face of Ge under HfO₂"], "model": "The clean cell has 215 atoms and is 11.4 × 11.4 Å in the plane. It repeats 15 Å of Ge and 13 Å of amorphous HfO₂, with no vacuum. The cell is a periodic stack of 15 Å of Ge(001), at its own r²SCAN lattice in the plane, and 13 Å of amorphous HfO₂, of about 10.0 g/cm³. The channel's two faces have 24 Ge–O and 4 Ge–H bonds, and 2 Ge–Ge between their own atoms. The film has just enough oxygen to close every shell. The learned potentials NEP89 and PET-MAD melted the film and cooled it over about 160 ps, with restraints that kept the faces' chosen bonds, the layers and a small dipole, and kept it from crystallising. It was chosen from several such quenches for a clean gap and a weak field in the channel, in r²SCAN. r²SCAN made and undid 12 defects in it, to let it settle, and relaxed its atoms and its period. A real interface has many local structures, and this is only one model.", "method": "Plane-wave PAW DFT in our DFT code, with waves that fade out about a cutoff of 510 eV and end at 561, the one k-point (¼, ¼, ¼) and 0.01 eV of Gaussian smearing. The meta-GGA r²SCAN and the screened hybrid HSE06 each relaxed all the atoms, at a fixed lattice. The learned potential PET-MAD, which knows no charge, relaxed 74 starts near this site and proposed 27 forms. Rough neutral single points, and then the relaxed states' orbitals, suggested which charges could be stable with the Fermi level between about -1.6 and 2.5 eV on HSE06's scale below. No charge past ±4 was tried, nor past ±2 in a cell that differs from the clean one only by an O atom or an added H. r²SCAN relaxed the likeliest forms, and some that were built by rule, with the charge +1, 0 or −1. In each charge that it held, it also relaxed any new form among the lowest two that another learned potential found from those forms and 32 or more distortions. That search had two rounds, whose starts and forms are counted together, repeats included. The second had more and other distortions, and handed up to twice as many forms to r²SCAN. HSE06 relaxed the lowest of them and further starts, with the charge +1, 0 or −1. Each charge's lowest state was then solved again, in every functional, with a free spin and a search for lower electronic states. A charge counts only if it stays at the defect. Its periodic images are removed by this study's own solution of Komsa and Pasquarello's model, with a Gaussian charge and a fitted dipole between layers of calculated permittivity, lined up at the far atoms. As a check, HSE06 relaxed each state again in a cell of twice the area, without that search. A layer's band edges are calculated apart, in the same functional on a k-mesh, and lined up by the potential at its inner atoms. They are the bulk material's, and lack a thin layer's confinement, though a monolayer's are those of the lone sheet. A crystal's have r²SCAN's shift from spin–orbit coupling, which nothing else has, and a glass's lie in the tails of its bands. No energy has vibrations or temperature.", "known_errors": "Against 10 measured levels of dangling bonds at Si and SiC under SiO₂, HSE06 was 0.58 eV off on average (28% of the gap). That failed our check, as it did no better between like cases than predicting no change. On Si its +1/0 levels were on average 0.31 eV too low (28%), and its 0/−1 levels 0.13 eV too high (12%). On SiC those of a C adatom over a second-layer C, which may not be the measured centre, were 2.01 eV too high (62%). Against 46 measured levels of main-group defects in bulk crystals, placed in the middle of such stacks' channels, HSE06 gave a value for 43, and was 0.13 eV off on average (7% of the gap). That missed our marks, but beat predicting no change between like cases. Against 24 measured levels of transition metals placed likewise, HSE06 was 0.18 eV off on average (13% of the gap). That passed our check. Against 9 measured levels in insulators, which are less surely assigned, HSE06 gave a value for 7, and was 0.54 eV off on average (8% of the insulator's calculated gap), mostly too low. That missed our marks, but beat predicting no change between like cases. Against 36 measured valence offsets at insulators, HSE06 was 0.73 eV off on average (36% of their size), mostly too low. That missed our marks, but beat predicting no change between like cases. HSE06's isotropic hyperfine couplings were a median of 22% from 9 measured ones. That missed our marks, but beat predicting no change between like cases. This stack's HSE06 barrier for holes from Ge into amorphous HfO₂, as a mean over its interfaces, is 0.86 eV (32%) under the median of 6 laboratories' measurements, which span 0.6 eV. This stack's HSE06 barrier for electrons from Ge into amorphous HfO₂, as a mean over its interfaces, is 1.05 eV (53%) over the median of 3 laboratories' measurements. A 4×4 k-mesh moved r²SCAN's formation energies of seven defects by up to 0.03 eV (about 1%) in a stack on Si that is 12 Å wide, and a Si vacancy's by 0.18 eV (about 5%) in one of 11 Å. The search for forms had one round unless the method says two, and it can miss a lower one, above all in a glass. After one round, a harder search put some charge over 0.1 eV lower in r²SCAN in 18 of 70 random defects, by 0.55 eV on average (19% of those formation energies) and up to 1.3. After two, a third round did so in 8 of 50 others, by 0.47 eV on average (23% of those formation energies) and up to 1.0. A state with fewer than two unpaired electrons had our DFT code's light search for lower electronic states, and its standard one lowered none of 180 such states. In 139 defects, VASP's r²SCAN levels on the same structures differed by 0.02 eV on average (0.8% of the first layer's HSE06 gap).", "notes": ["The defect may have further levels in its own layer's wider gap, since a charge whose orbital lies in the bands of Ge can't be kept on it here.", "In charge −1 it lies 3.5 Å into the amorphous HfO₂ from interface 2, the lower (001) face of Ge under HfO₂.", "At a level outside the gap of Ge, one of the two charges would in time give its carrier to those bands. It stays at the defect here, since this thin cell's gap is wider or its own atoms hold it.", "In the cell of twice the area, the stack rearranged far from the defect in charge +1 and −1, so that gives no check."], "conventions": "Edges, levels and orbitals count from each functional's own valence edge of Ge, where that layer comes nearest to the defect. A formation energy has the Fermi level there, and exchanges atoms with H₂ molecules. Atoms keep their numbers in the clean stack. The near atoms' places count from the defect's centre, with z across the layers. Each is at its periodic image nearest that, so a bond may cross the cell's edge. An IAO charge is an atom's charge in our DFT code's intrinsic atomic orbitals. A distortion includes any shift of whole layers against each other, which so small a cell can exaggerate.", "band_edges_eV": {"HSE06": {"Ge": {"valence": 0.0, "conduction": 0.67}, "amorphous HfO₂": {"valence": -1.78, "conduction": 3.78}}, "HISS": {"Ge": {"valence": 0.0, "conduction": 0.93}, "amorphous HfO₂": {"valence": -2.09, "conduction": 4.27}}, "TASK": {"Ge": {"valence": 0.0, "conduction": 0.73}, "amorphous HfO₂": {"valence": -1.35, "conduction": 3.97}}, "r²SCAN": {"Ge": {"valence": 0.0, "conduction": 0.26}, "amorphous HfO₂": {"valence": -1.25, "conduction": 3.2}}, "G₀W₀ from HSE06, in the bulk crystal, on HSE06's scale, with no like correction to the defect's levels": {"known_error": "G₀W₀'s edges aren't shown to be better than the hybrids'.", "Ge": {"valence": -0.51, "conduction": 0.27}}}, "lowest held charges as the Fermi level rises through the gap of Ge": {"HSE06": ["+1"], "HISS": ["+1"], "TASK": ["+1"], "r²SCAN": ["+1"]}, "charge_transition_levels": [{"charges": "+1/−1", "eV": {"HSE06": 2.13, "HISS": 2.42, "TASK": 1.89, "r²SCAN": 1.78}, "against Ge": {"over the conduction edge": ["HSE06", "HISS", "TASK", "r²SCAN"]}, "in_HSE06": {"both_charges_can_be_the_lowest": true, "note": "The two charges differ in their bonds, so the distortion and any relaxation energy include that rebonding, which may have a barrier.", "from the edges of Ge, eV": {"over_valence": 2.13, "under_conduction": -1.46}, "from the edges of amorphous HfO₂, eV": {"over_valence": 3.91, "under_conduction": 1.65}}}], "charge_states": [{"charge": "+1", "formation_energy_eV": {"HSE06": -1.48, "HISS": -1.8, "r²SCAN": -1.12}, "in_HSE06": {"net_spin_moment_mu_B": 0, "atoms": [{"atom": "H216", "bonds_angstrom": {"O168": 0.964}, "iao_charge": 0.37}, {"atom": "O93", "bonds_angstrom": {"Ge82": 1.713, "Hf214": 2.062}, "bond_angles_degrees": [144.1], "iao_charge": -0.8, "iao_charge_in_the_clean_stack": -0.8}, {"atom": "Hf137", "bonds_angstrom": {"O172": 2.014, "O167": 2.027, "O211": 2.049, "O115": 2.053, "O186": 2.095, "O89": 2.497}, "iao_charge": 1.55, "iao_charge_in_the_clean_stack": 1.56}, {"atom": "O111", "bonds_angstrom": {"Hf129": 1.991, "Hf142": 2.05}, "bond_angles_degrees": [159.2], "iao_charge": -0.78, "iao_charge_in_the_clean_stack": -0.79}, {"atom": "Hf160", "bonds_angstrom": {"O176": 2.0, "O183": 2.016, "O208": 2.027, "O156": 2.066, "O207": 2.255, "O184": 2.306}, "iao_charge": 1.56, "iao_charge_in_the_clean_stack": 1.55}, {"atom": "Hf119", "bonds_angstrom": {"O159": 2.011, "O195": 2.031, "O204": 2.069, "O148": 2.131, "O151": 2.235, "O190": 2.263}, "iao_charge": 1.57, "iao_charge_in_the_clean_stack": 1.56}, {"atom": "O125", "bonds_angstrom": {"Hf122": 2.083, "Hf153": 2.15, "Hf166": 2.266, "Hf202": 2.819}, "bond_angles_degrees": [79.9, 83.2, 102.9, 103.9, 124.5, 153.1], "iao_charge": -0.78, "iao_charge_in_the_clean_stack": -0.79}, {"atom": "O192", "bonds_angstrom": {"Hf153": 1.937, "Hf123": 1.971}, "bond_angles_degrees": [128.2], "iao_charge": -0.73, "iao_charge_in_the_clean_stack": -0.8}], "new_bonds_angstrom": {"O103–Hf199": 2.56, "Hf119–O148": 2.13, "Hf131–O198": 2.29, "Hf162–O178": 2.76, "Hf166–O173": 2.56, "O168–H216": 0.96}, "broken_bonds_angstrom": {"O93–Hf137": 3.23, "O111–Hf160": 3.09, "Hf119–O125": 2.93, "Hf119–O192": 3.07, "Hf153–O198": 2.92, "O176–Hf199": 3.02}, "largest_move_of_a_host_atom_angstrom": {"within 5 Å": 0.39, "beyond": 0.65}, "included_correction_for_periodic_images_eV": 0.01, "near_atoms_angstrom": {"H216": [0.0, 0.0, 0.0], "O168": [0.59, -0.43, -0.63], "H105": [-1.46, -0.21, 0.61], "Hf149": [-0.18, -2.35, -1.06], "Hf182": [2.24, 1.04, -0.9], "O104": [1.67, 1.95, 0.78], "Ge3": [-1.99, 0.33, 1.93], "O161": [0.9, 1.76, -2.22], "O209": [-1.95, -2.32, -0.38], "O106": [0.91, -3.06, 0.47], "O114": [-2.58, 1.0, -2.04], "O213": [-1.18, 3.09, -1.36], "O100": [-3.03, 1.68, 1.18], "O138": [2.96, -0.45, -2.12], "Ge11": [-0.36, 1.48, 3.35], "Hf147": [-0.97, 1.81, -3.06], "O109": [3.68, -0.1, 0.21], "O111": [3.13, -3.2, -1.5], "Hf142": [4.44, -1.65, -1.17], "O204": [-2.16, 3.03, -4.2], "Hf129": [2.21, -4.69, -2.44], "O159": [-3.48, 0.4, -4.59], "O184": [5.14, -1.18, -3.09], "Hf123": [5.19, 3.24, -2.6], "O207": [3.82, -2.13, -5.02], "O176": [-5.66, -3.28, -1.82], "Hf119": [-3.08, 2.0, -5.74], "O190": [-0.95, 2.34, -6.43], "Hf166": [-0.67, 4.32, -5.62], "O183": [3.77, -4.78, -3.81], "O192": [-4.79, 3.77, -3.91], "Hf153": [-3.45, 5.16, -3.74], "Hf160": [5.22, -3.38, -3.76], "O208": [-5.03, -2.39, -5.14], "O148": [-2.95, 0.69, -7.42], "Hf202": [-3.77, -3.78, -6.02], "O167": [1.29, 4.52, -6.55], "O125": [-2.85, 4.92, -5.79], "O156": [-4.8, -4.79, -4.47], "O195": [-5.01, 2.28, -6.29], "O151": [-2.99, 2.96, -7.76], "O115": [-1.07, 4.69, -7.78], "O172": [0.57, 2.72, -8.86], "O211": [0.77, -4.62, -8.53], "Hf137": [0.85, 4.69, -8.52], "Hf122": [-3.19, 5.01, -7.85], "Hf214": [2.49, -3.44, -9.1], "O186": [2.78, 4.06, -9.02], "O93": [2.26, -4.73, -10.69], "O89": [0.07, 4.83, -10.89], "Ge82": [1.13, -5.33, -11.84]}}, "higher_forms_without_the_electronic_search": {"HSE06": [{"eV_higher": 0.13, "net_spin_moment_mu_B": 0, "new_bonds_angstrom": {"O168–H216": 0.97}}], "r²SCAN": [{"eV_higher": 0.06, "net_spin_moment_mu_B": 0, "new_bonds_angstrom": {"O168–H216": 0.97}}, {"eV_higher": 0.34, "net_spin_moment_mu_B": 0, "new_bonds_angstrom": {"O115–Hf197": 2.72, "O125–Hf202": 2.29, "Hf131–O198": 2.2, "O187–H216": 0.98}, "broken_bonds_angstrom": {"O93–Hf137": 3.21, "Hf119–O125": 3.08, "Hf119–O148": 3.28, "Hf119–O190": 3.39, "Hf128–O196": 2.9, "O130–Hf197": 2.84, "Hf131–O143": 2.86, "O150–Hf202": 3.1, "O151–Hf177": 3.11, "Hf153–O198": 3.13}}, {"eV_higher": 0.4, "net_spin_moment_mu_B": 0, "new_bonds_angstrom": {"Hf131–O198": 2.22, "O164–H216": 0.98}, "broken_bonds_angstrom": {"Hf153–O198": 2.91}}, {"eV_higher": 0.44, "net_spin_moment_mu_B": 0, "new_bonds_angstrom": {"O138–H216": 0.99}}, {"eV_higher": 0.96, "net_spin_moment_mu_B": 0, "new_bonds_angstrom": {"O125–Hf202": 2.28, "Hf131–O198": 2.33, "Hf147–O159": 2.22, "O161–H216": 0.97}, "broken_bonds_angstrom": {"Hf119–O148": 3.49, "Hf119–O190": 3.29, "O125–Hf166": 2.91, "Hf131–O159": 3.0, "O150–Hf202": 3.08}}, {"eV_higher": 1.02, "net_spin_moment_mu_B": 0, "new_bonds_angstrom": {"O171–H216": 0.98}, "broken_bonds_angstrom": {"Hf128–O171": 2.87}}]}}, {"charge": "−1", "formation_energy_eV": {"HSE06": 2.78, "HISS": 3.05, "r²SCAN": 2.44}, "in_HSE06": {"net_spin_moment_mu_B": 0, "atoms": [{"atom": "H216", "bonds_angstrom": {"Hf147": 1.995, "Hf149": 2.082}, "bond_angles_degrees": [171.9], "iao_charge": -0.34}, {"atom": "O93", "bonds_angstrom": {"Ge82": 1.706, "Hf214": 2.085}, "bond_angles_degrees": [141.5], "iao_charge": -0.81, "iao_charge_in_the_clean_stack": -0.8}, {"atom": "Hf137", "bonds_angstrom": {"O172": 1.995, "O167": 2.006, "O115": 2.059, "O211": 2.063, "O186": 2.081, "O89": 2.607}, "iao_charge": 1.52, "iao_charge_in_the_clean_stack": 1.56}, {"atom": "O115", "bonds_angstrom": {"Hf137": 2.059, "Hf122": 2.076, "Hf197": 2.419}, "bond_angles_degrees": [92.6, 100.6, 165.1], "iao_charge": -0.81, "iao_charge_in_the_clean_stack": -0.81}, {"atom": "Hf166", "bonds_angstrom": {"O124": 2.017, "O179": 2.053, "O190": 2.101, "O167": 2.244, "O173": 2.262, "O204": 2.277, "O125": 2.317, "O170": 2.633}, "iao_charge": 1.53, "iao_charge_in_the_clean_stack": 1.58}, {"atom": "Hf119", "bonds_angstrom": {"O204": 2.026, "O159": 2.054, "O195": 2.082, "O148": 2.175, "O190": 2.259, "O151": 2.299, "O125": 2.458}, "iao_charge": 1.55, "iao_charge_in_the_clean_stack": 1.56}, {"atom": "O192", "bonds_angstrom": {"Hf153": 1.962, "Hf123": 2.005}, "bond_angles_degrees": [128.0], "iao_charge": -0.78, "iao_charge_in_the_clean_stack": -0.8}, {"atom": "O130", "bonds_angstrom": {"Hf191": 2.053, "Hf203": 2.091, "Hf214": 2.162}, "bond_angles_degrees": [99.1, 119.8, 140.8], "iao_charge": -0.79, "iao_charge_in_the_clean_stack": -0.78}], "new_bonds_angstrom": {"O103–Hf199": 2.51, "O115–Hf197": 2.42, "Hf119–O148": 2.17, "Hf147–H216": 1.99, "Hf149–H216": 2.08, "Hf162–O178": 2.68, "Hf166–O170": 2.63, "Hf166–O173": 2.26}, "broken_bonds_angstrom": {"O93–Hf137": 3.48, "O115–Hf166": 3.08, "Hf119–O192": 3.1, "O130–Hf197": 2.84, "O176–Hf199": 2.98, "O180–Hf214": 2.92}, "largest_move_of_a_host_atom_angstrom": {"within 5 Å": 0.58, "beyond": 0.77}, "localised_orbitals": [{"eV": -0.87, "spin": "both", "filling": 1.0, "share_on_the_near_atoms": 0.79, "largest_shares": {"H216": 0.38, "O168": 0.17, "O215": 0.06}}], "included_correction_for_periodic_images_eV": 0.04, "near_atoms_angstrom": {"O168": [0.83, -0.56, -0.26], "H105": [-1.17, 0.0, 0.53], "H216": [-0.69, -0.23, -2.1], "Hf149": [-0.19, -2.04, -1.19], "Hf182": [2.11, 0.86, -0.69], "Ge3": [-1.89, 0.38, 1.81], "O161": [0.92, 1.73, -2.04], "O104": [1.86, 2.05, 0.92], "O209": [-1.94, -2.15, -0.42], "O106": [0.9, -3.22, 0.23], "Hf147": [-0.92, 1.59, -2.87], "O213": [-1.19, 3.07, -1.31], "O114": [-2.74, 1.05, -2.01], "O138": [2.96, -0.43, -2.08], "O100": [-3.01, 1.72, 1.17], "Ge11": [-0.35, 1.52, 3.34], "O109": [3.81, -0.06, 0.22], "O179": [0.41, 2.74, -4.24], "O204": [-2.09, 2.88, -4.09], "O159": [-3.52, 0.5, -4.56], "O173": [-1.27, 5.24, -3.36], "Hf191": [1.78, -2.56, -5.7], "Hf123": [5.15, 3.3, -2.49], "O170": [1.43, 5.12, -3.92], "Hf166": [-0.63, 4.18, -5.26], "Hf119": [-3.02, 2.12, -5.72], "O190": [-0.91, 2.46, -6.43], "O192": [-4.81, 3.82, -3.84], "Hf153": [-3.48, 5.25, -3.71], "O124": [-0.43, -5.22, -5.71], "O148": [-2.87, 0.65, -7.31], "O125": [-2.85, 4.57, -5.8], "O167": [1.23, 4.4, -6.49], "O130": [1.48, -2.22, -7.7], "O195": [-5.01, 2.32, -6.31], "Hf197": [-0.68, -4.04, -7.38], "O151": [-2.91, 2.9, -7.88], "Hf203": [0.29, -1.08, -8.99], "O172": [0.58, 2.7, -8.81], "Hf137": [0.85, 4.65, -8.45], "O115": [-1.15, 5.07, -8.16], "O211": [0.91, -4.65, -8.56], "Hf122": [-3.19, 4.96, -7.81], "Hf214": [2.51, -3.42, -9.17], "O186": [2.78, 4.09, -8.99], "O89": [0.13, 4.8, -10.95], "O93": [2.33, -4.66, -10.84], "Ge82": [1.17, -5.34, -11.88]}}, "higher_forms_without_the_electronic_search": {"HSE06": [{"eV_higher": 0.13, "net_spin_moment_mu_B": 0, "new_bonds_angstrom": {"O103–Hf199": 2.59, "Hf119–O148": 2.11, "Hf119–O164": 2.18, "Hf131–O198": 2.21, "Hf134–H216": 2.02, "Hf147–H216": 1.91, "Hf162–O178": 2.79, "Hf166–O173": 2.47}, "broken_bonds_angstrom": {"O93–Hf137": 3.41, "O102–Hf162": 2.95, "O111–Hf160": 3.21, "Hf119–O125": 3.34, "Hf119–O192": 3.41, "Hf153–O198": 3.0, "O176–Hf199": 3.05, "O180–Hf214": 2.84}}], "r²SCAN": [{"eV_higher": 0.2, "net_spin_moment_mu_B": 0, "new_bonds_angstrom": {"O103–Hf199": 2.57, "Hf119–O164": 2.18, "Hf131–O198": 2.22, "Hf134–H216": 2.02, "Hf147–H216": 1.9, "Hf162–O178": 2.78, "Hf166–O173": 2.45}, "broken_bonds_angstrom": {"O93–Hf137": 3.4, "O102–Hf162": 2.92, "O111–Hf160": 3.21, "Hf119–O125": 3.33, "Hf119–O192": 3.38, "Hf153–O198": 3.0, "O176–Hf199": 3.01}}, {"eV_higher": 0.3, "net_spin_moment_mu_B": 0, "new_bonds_angstrom": {"Hf112–O215": 2.26, "Hf149–H216": 1.86}, "broken_bonds_angstrom": {"O110–Hf112": 2.89}}, {"eV_higher": 0.37, "net_spin_moment_mu_B": 0, "new_bonds_angstrom": {"Hf163–H216": 1.94, "Hf191–H216": 2.1}}, {"eV_higher": 0.88, "net_spin_moment_mu_B": 0, "new_bonds_angstrom": {"Hf123–O178": 2.49, "Hf163–H216": 1.99, "Hf166–O173": 2.69, "Hf182–H216": 1.94}, "broken_bonds_angstrom": {"O93–Hf137": 3.26}}, {"eV_higher": 0.97, "net_spin_moment_mu_B": 0, "new_bonds_angstrom": {"O103–Hf199": 2.8, "O121–Hf153": 2.6, "Hf123–H216": 1.81, "Hf128–H216": 1.78, "Hf131–O198": 2.25, "Hf162–O178": 2.34, "Hf166–O170": 2.71, "Hf166–O173": 2.37}, "broken_bonds_angstrom": {"O93–Hf137": 3.39, "O102–Hf162": 3.06, "O111–Hf160": 3.17, "Hf127–O184": 3.05, "Hf128–O201": 3.5, "Hf153–O198": 3.29, "Hf160–O207": 2.95}}]}}], "charges_tried_and_not_held": {"HSE06": {"0": "a hole lay in the stack's own filled states, wholly or in part"}, "r²SCAN": {"0": "an electron lay in the stack's own empty states, wholly or in part"}}, "agreement_of_the_functionals": {"formation_energies_of_one_sign": "2 of 2"}, "run_times": ["r²SCAN relaxation in our DFT code, 27 runs (215 to 216 atoms): 195 to 1,919 s each on 16 vCPUs (AMD EPYC, AMD EPYC 9755, Intel Xeon, Intel Xeon 6975P-C).", "search of the defect's forms with the learned potential PET-MAD, 2 runs (216 atoms): 298 to 319 s each on 16 vCPUs (Intel Xeon).", "r²SCAN single point with a search for lower states in our DFT code, 3 runs (215 to 216 atoms): 201 to 415 s each on 32 vCPUs (AMD EPYC, Intel Xeon).", "r²SCAN rough single points on the proposed forms in our DFT code, 8 runs (216 atoms): 121 to 461 s each on 16 vCPUs (AMD EPYC, Intel Xeon).", "relaxations with a learned potential, and not DFT, 4 runs (216 atoms): 9 to 17 s each on one shared H100.", "HSE06 relaxation in our DFT code (215 atoms): 27 s on one H200.", "HSE06 single point with a search for lower states in our DFT code (215 atoms): 64 s on one H200.", "HSE06 relaxation in our DFT code, 5 runs (216 atoms): 403 to 952 s each on 32 vCPUs (AMD EPYC, Intel Xeon).", "HSE06 single point with a search for lower states in our DFT code, 2 runs (216 atoms): 67 to 68 s each on one H100.", "HISS single point with a search for lower states in our DFT code, 2 runs (216 atoms): 85 s each on one H100.", "HISS single point with a search for lower states in our DFT code (215 atoms): 97 s on one H200.", "TASK single point with a search for lower states in our DFT code, 2 runs (216 atoms): 19 s each on one H100.", "TASK single point with a search for lower states in our DFT code (215 atoms): 187 s on 32 vCPUs (AMD EPYC).", "r²SCAN relaxation in our DFT code (215 atoms): 16 s on one H100.", "HSE06 relaxation in our DFT code, 3 runs (430 to 431 atoms): 68 to 108 s each on one H100."]}